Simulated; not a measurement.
{"formula": "Ca3SbBO3", "space_group": "P6_3/mmc", "property": "lattice thermal conductivity", "of": {"temperature_K": 300}, "method": {"name": "the phonons' Boltzmann equation with three-phonon, four-phonon and isotope scattering, and wave-like tunnelling between branches, on forces from r²SCAN", "program": "The DFT code, phono3py 4.13 and FourPhonon 1.3, with our own scripts for the force constants", "known_error": "In our test of r²SCAN near 300 K on 7 crystals with such strongly damped phonons, it was typically a factor of 1.4 from the measured value, and mostly too low."}, "notes": ["The crystal is taken as perfectly ordered, and any mixing of its elements on one kind of site, as in a solid solution, would usually lower the conductivity, and greatly if their masses differ widely.", "The conductivity is a mean over directions, for the perfect lattice as it is at 0 K, whether or not that survives to this temperature.", "The force constants were fitted to the forces in 54 randomly displaced supercells, with Born charges found by perturbation theory with r²SCAN.", "The strongest bonds set the cubic forces' share, which says little of a loosely held atom.", "The carriers' medians are weighted by the heat that each mode carries, and that of the free path needn't be the product of the other two. These medians follow whichever modes still carry the heat, so more scattering can raise them.", "Branches are counted from the lowest at each wavevector.", "The phonons' mesh has 605 wavevectors, and a listed mode's share of the heat is that of all its equivalent wavevectors together. The modes nearest Γ also stand for the longer waves that the mesh misses, so their shares, and those of the lowest frequencies, depend on the mesh.", "Tunnelling between branches is in the conductivity, and is left out of the shares of the heat and of the medians.", "The grains' walls are taken to scatter every phonon. The values by axis within one grain have the bulk crystal's tunnelling.", "An element's sites are numbered in the order in which the structure lists them.", "Wavevectors q are in the reciprocal axes of the conventional cell.", "The values leave out spin–orbit coupling.", "The remaining notes are on the crystal's structure and ground state.", "The gap in r²SCAN is typically 20 to 30% too narrow, by our tests.", "With spin–orbit coupling a gap in r²SCAN is usually too narrow, so it needn't be nearer the real one than the gap without."], "caution": "Some of these results are doubtful; see the notes after them.", "values": {"conductivity_W_per_m_K": 2.7, "conductivity_by_axis_W_per_m_K": {"a": 2.6, "b": 2.6, "c": 3.0}, "isotopically_pure_conductivity_W_per_m_K": 2.8, "conductivity_in_100_nm_grains_W_per_m_K": 2.0, "conductivity_by_axis_within_one_100_nm_grain_W_per_m_K": {"a": 2.1, "b": 2.1, "c": 1.8}, "frequency_below_which_heat_is_carried_in_100_nm_grains_cm-1": {"50%": 72, "90%": 197}, "percent_of_heat_by_the_lowest_three_branches_in_100_nm_grains": 51, "lattice_thermal_diffusivity_mm2_per_s": 1.6, "isochoric_heat_capacity_MJ_per_m3_K": 1.75, "heat_carriers": {"median_free_path_nm": 23, "median_speed_km_per_s": 3.1, "median_lifetime_ps": 7.5, "percent_of_heat_capacity_that_carries_half_the_heat": 0.77}, "frequency_below_which_heat_is_carried_cm-1": {"50%": 57, "90%": 172}, "percent_of_heat_by_frequency_cm-1": {"0 to 25": 10, "25 to 50": 34, "50 to 75": 21, "75 to 100": 13, "100 to 125": 6, "125 to 150": 3, "150 to 175": 3, "175 to 200": 3, "200 to 225": 2, "over 225": 5}, "percent_of_heat_by_branch": {"1": 21, "2": 17, "3": 23, "4": 5, "5": 9, "6": 3, "7 to 48": 21}, "modes_that_carry_the_most_heat": [{"branch": 3, "at": "q = (0, 0, 1/5)", "equivalent_wavevectors": 2, "frequency_cm-1": 29, "speed_km_per_s": 5.5, "lifetime_ps": 92, "percent_of_heat": 7.9}, {"branch": 1, "at": "q = (1/11, 0, 0)", "equivalent_wavevectors": 6, "frequency_cm-1": 22, "speed_km_per_s": 3.2, "lifetime_ps": 49, "percent_of_heat": 5.7}, {"branch": 3, "at": "q = (1/11, 0, 1/5)", "equivalent_wavevectors": 12, "frequency_cm-1": 50, "speed_km_per_s": 5.3, "lifetime_ps": 11, "percent_of_heat": 5.5}, {"branch": 3, "at": "q = (1/11, 0, 0)", "equivalent_wavevectors": 6, "frequency_cm-1": 43, "speed_km_per_s": 5.7, "lifetime_ps": 13, "percent_of_heat": 4.5}, {"branch": 2, "at": "q = (1/11, 0, 1/5)", "equivalent_wavevectors": 12, "frequency_cm-1": 31, "speed_km_per_s": 3.5, "lifetime_ps": 15, "percent_of_heat": 3.2}, {"branch": 5, "at": "q = (1/11, 0, 2/5)", "equivalent_wavevectors": 12, "frequency_cm-1": 67, "speed_km_per_s": 4.7, "lifetime_ps": 8.4, "percent_of_heat": 2.6}, {"branch": 1, "at": "q = (0, 0, 1/5)", "equivalent_wavevectors": 2, "frequency_cm-1": 17, "speed_km_per_s": 3.3, "lifetime_ps": 72, "percent_of_heat": 2.2}, {"branch": 2, "at": "q = (0, 0, 1/5)", "equivalent_wavevectors": 2, "frequency_cm-1": 17, "speed_km_per_s": 3.3, "lifetime_ps": 72, "percent_of_heat": 2.2}], "heat_capacity_weighted_anharmonic_linewidth_percent_of_frequency": 4.2, "cubic_forces_at_classical_thermal_displacements_percent_of_harmonic": 15, "four_phonon_percent_of_heat_carrying_phonons_scattering": 13, "tunnelling_percent_of_conductivity": 10}, "structure": {"cell": {"a": 5.132, "c": 12.781}, "sites": [["Ca", "2b", 0, 0, 0.25], ["Ca", "4f", "1/3", "2/3", 0.6135], ["Sb", "2a", 0, 0, 0], ["B", "2c", "1/3", "2/3", 0.25], ["O", "6h", 0.4879, 0.9758, 0.25]], "relaxed_in": "r²SCAN", "starting_structure": "a calculated one, made by putting other elements into a structure from the Materials Project or the Crystallography Open Database and relaxing it with the learned potential PET-OMat"}, "ground_state": {"method": "r²SCAN", "program": "dft", "energy_above_hull_meV_per_atom": 0, "magnetic_order": "none"}, "notes_on_the_results": {"notes": ["The conductivity would be 18% higher without four-phonon scattering, and unchanged in the relaxation-time approximation.", "Our own correction for the longest sound waves, which phono3py's mesh samples poorly, gives 12% of the conductivity.", "Tunnelling isn't calculated again for the mean values without four-phonon scattering, with one isotope of each element and in grains, but is held at 0.26 W/(m K).", "By the fitted force constants, the lowest optical mode at Γ is 75 cm⁻¹, moving the atoms mostly perpendicular to c, with 92% of its kinetic energy on Sb; and the lowest mode of the waves that double the cell, at A, is 42 cm⁻¹, moving the atoms mostly perpendicular to c, with 44% of its kinetic energy on Sb, 38% on Ca (25% on Ca2 and 13% on Ca1) and 15% on O.", "At 300 K its phonons are strongly damped. Heat then also shifts their frequencies, which is left out, and can change the value by a third or more.", "A separate calculation of its harmonic spectrum, by frozen waves, found no imaginary mode at its own wavevectors."]}, "run_times": {"this_property": ["Drawing of randomly displaced supercells: 1 s on 4 vCPUs (Intel Xeon).", "r²SCAN single point, 32 runs: from 15 s (48 atoms, 3 k-points) to 28 s (80 atoms, 2 k-points) on 4 vCPUs (AMD EPYC), summing to 12 min.", "r²SCAN single point, 26 runs: from 10 s (64 atoms, 4 k-points) to 23 s (80 atoms, 2×2×2 k-mesh) on 16 vCPUs (AMD EPYC), summing to 6.1 min.", "r²SCAN DFPT permittivity and Born charges with their ground state (16 atoms, 81 k-points, further k-points of its own for the field's response): 25 s on 16 vCPUs (AMD EPYC).", "phono3py and FourPhonon, phonon Boltzmann transport with three-phonon scattering and randomly sampled four-phonon processes, after a fit of force constants to given forces (16 atoms, 605 three-phonon q-points): 2.5 min on 16 vCPUs (Intel Xeon).", "Together these used 3.2 vCPU-hours."]}}